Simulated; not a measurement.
{"formula": "K2PbS2", "space_group": "P2_1/c", "property": "refractive index and optical absorption", "method": {"name": "r²SCAN+rVV10 by independent particles, moved to HSE06's gap, without excitons, local fields, phonons or spin–orbit coupling", "program": "dft", "known_error": "In our tests on 54 crystals with direct gaps over 1.2 eV, it missed the refractive index measured below the gap by 3% on average, while Abbe numbers were about a quarter too high, and absorption near the edge was often only half the measured."}, "notes": ["If p, d or f levels of Pb form a band edge, spin–orbit coupling mixes them, which can brighten a weak or forbidden transition, though not one that parity forbids, and can shrink the spread between polarisations.", "The onsets share the error of HSE06's gap. In our tests on 150 semiconductors to which it gave 1 to 4 eV, HSE06 missed the measured gap by 0.3 eV on average, and was up to about 1 eV too narrow in ionic ones.", "The remaining notes are on the crystal's structure and ground state.", "With spin–orbit coupling a gap in r²SCAN+rVV10 is usually too narrow, so it needn't be nearer the real one than the gap without."], "caution": "Some of these results are doubtful; see the notes after them.", "values": {"refractive_index_at_long_wavelengths": 2.21, "electronic_permittivity": 4.9, "refractive_index_at_589_nm": 2.43, "refractive_index_at_589_nm_by_polarisation": {"along b": 2.38, "at 27° from c": 2.38, "at 41° from a": 2.51}, "birefringence_at_long_wavelengths": 0.113, "birefringence_at_589_nm": 0.132, "abbe_number": null, "onset_of_direct_absorption_at_1_per_μm_eV": 2.54, "onset_above_band_gap_eV": 0.5, "onset_of_direct_absorption_at_10_per_μm_eV": 3.0, "direct_absorption_at_589_nm_per_μm": 0.047, "efficiency_of_an_ideal_solar_cell_0.5_μm_thick_by_direct_absorption_percent": 11.0}, "structure": {"cell": {"a": 10.554, "b": 7.927, "c": 7.704, "beta": 104.45}, "sites": [["K", "4e", 0.0305, 0.2384, 0.0128], ["K", "4e", 0.3139, 0.6528, 0.0063], ["Pb", "4e", 0.3572, 0.1565, 0.9392], ["S", "4e", 0.1468, 0.5343, 0.2838], ["S", "4e", 0.4631, 0.5406, 0.7188]], "relaxed_in": "r²SCAN+rVV10", "starting_structure": "a calculated one from the Open Quantum Materials Database"}, "ground_state": {"method": "r²SCAN+rVV10", "program": "dft", "energy_above_hull_meV_per_atom": 18, "magnetic_order": "none"}, "notes_on_the_results": {"notes": ["Every transition is moved up by 0.34 eV, which makes the least direct gap 2.04 eV, as in HSE06. That is also its band gap.", "The transition across r²SCAN+rVV10's least direct gap, at Γ, is forbidden or nearly so: its Kane energy 2|p|²/m is under 0.01 eV. The first transition at that point whose mean Kane energy is 1 eV or more lies 0.92 eV higher.", "Direct absorption that is under 1 per μm, but can still matter in a thick piece, begins at the least direct gap of 2.04 eV.", "Some polarisation reaches 1 per μm at 2.50 eV, and at 2.74 eV all of them do, a spread of 0.25 eV. The first polarisation lies at 43° from c and the last along a, 61° apart.", "Up to 9 eV, the mean ε₂, smoothed by 0.1 eV, has peaks of 6.7 at 4.9 eV, 6.9 at 5.5 eV and 3.9 at 7.2 eV.", "Light of 589 nm lies above the direct gap, so the index there is the real part of a complex one, which we haven't tested and which can change fast with the wavelength. The mean index rises by 0.2904 from 656 to 486 nm, for an Abbe number of 4.9, which doesn't count, since the crystal absorbs at or near those wavelengths.", "Sunlight (AM1.5G) offers 13.8 mA/cm² above the band gap of 2.04 eV, of which a film 500 nm thick on a mirror, with no reflection at its front, absorbs 6.9. With only the radiative loss of a perfect absorber with that gap, a film's efficiency would be 11.0%.", "Spin–orbit coupling, which is left out, narrows the least direct gap by 0.14 eV, and may move the onsets by as much.", "The remaining notes are on the crystal's structure and ground state.", "Spin–orbit coupling narrows the gap in r²SCAN+rVV10 little, if at all. In our tests on such compounds of Pb, Bi or Po, that gap was typically 20 to 30% narrower than HSE06's, which may itself be too wide."]}, "run_times": {"this_property": ["HSE06 single point with band energies (20 atoms, 18 k-points, bands at 6 k-points): 47 s on 32 vCPUs (Intel Xeon).", "r²SCAN+rVV10 single point with independent-particle optics (20 atoms, 30 k-points, 197 bands, k·p interpolation between the k-points): 38 s on 16 vCPUs (Intel Xeon).", "r²SCAN+rVV10 single point with independent-particle optics (20 atoms, 30 k-points, 1 k-point for the optics, 39 empty bands): 21 s on 16 vCPUs (Intel Xeon).", "Together these used 41 vCPU-minutes."]}}